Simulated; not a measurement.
{"formula": "CsCuBrF2", "space_group": "Cmcm", "property": "orbital make-up of the electronic states", "method": {"name": "r²SCAN+U (U = 3 eV on Cu), with Löwdin's projections of the states", "program": "our DFT code", "known_error": "In our tests on eleven compounds of Cr to Ni, VASP's U, which acts on other orbitals than our DFT code's, gave the d states 1 to 9 points more of the valence edge, in one made the lowest empty state another band's, and moved the d states' centre up by up to 0.4 eV and the anion's p down by up to 0.6 in the five where those were compared, while another choice of orbitals often changes a share by 10 to 60% of itself."}, "notes": ["Our DFT code projects the states on free atoms' orbitals, made orthogonal by Löwdin's method, and our own script averages over energy, so counts and shares are approximate.", "A shell's centre is the mean energy of the middle 80% of its filled states, over all its element's atoms, and its marks are the means around their 10% and 90% points. Its count includes its share of the bonds, so a formally empty shell has one too.", "What a shell has below the lowest energy that is counted, as in the 2s bands of N, O and F, is left out, so its count can be short.", "Energies are from the valence-band top, and states are counted down to −12 eV, or −17 for Cs 5p. A shell may have gaps between its marks, so its centre is a mean and needn't be a level. Weight in a distant band can pull a mark far out, and the centre too.", "The U lowers the filled states of the shell that it acts on and raises the empty ones, so these figures depend on its size.", "The shares of the highest filled and the lowest empty state are means over any states that are degenerate with them. Those within 0.3 eV can differ, since a flatter band nearby can outweigh that state.", "The rest of the states lies in shells that aren't named, such as most elements' outer s, or in no orbital, as between the atoms. Most metals' empty p shells aren't projected on, so their neighbours' counts and shares take in part of that weight.", "The empty d shell of Cs isn't projected on, so the other atoms' shares take in part of that weight.", "These states are calculated without spin–orbit coupling, which would split Br 4p and Cs 5p.", "The remaining notes are on the crystal's structure and ground state.", "In our tests on five chlorides and bromides, the gap in r²SCAN with a U was up to 1.5 eV too narrow. We have tested no fluoride, whose gap may be several eV too narrow.", "r²SCAN+U can choose the wrong magnetic order, or give one to a crystal that really has none."], "caution": "The crystal's structure or ground state is in some doubt; see the notes after the results.", "structure": {"cell": {"a": 4.002, "b": 13.923, "c": 7.818}, "sites": [["Cs", "4c", 0, 0.2681, 0.25], ["Cu", "4a", 0, 0, 0], ["Br", "4c", 0, 0.5298, 0.25], ["F", "8f", 0, 0.1284, 0.5389]], "relaxed_in": "r²SCAN+U (U = 3 eV on Cu)", "starting_structure": "a calculated one from the Alexandria database"}, "values": {"filled_shells": {"Cs 5p": {"electrons_per_atom": 6.0, "centre_eV": -6.05, "lower_mark_eV": -6.6, "upper_mark_eV": -4.6}, "Cu 3d": {"electrons_per_atom": 9.2, "centre_eV": -3.71, "lower_mark_eV": -5.2, "upper_mark_eV": -1.8}, "Br 4p": {"electrons_per_atom": 5.6, "centre_eV": -1.31, "lower_mark_eV": -3.6, "upper_mark_eV": -0.4}, "F 2p": {"electrons_per_atom": 5.7, "centre_eV": -2.87, "lower_mark_eV": -5.1, "upper_mark_eV": -1.5}}, "shares_within_0.3_eV_of_the_valence_band_top_percent": {"Br 4p": 82, "Cu 3d": 14, "F 2p": 3, "the rest": 1}, "shares_within_0.3_eV_of_the_conduction_band_bottom_percent": {"Cu 3d": 64, "Br 4p": 16, "F 2p": 12, "the rest": 8}, "shares_of_the_highest_filled_state_percent": {"Br 4p": 84, "Cu 3d": 14, "F 2p": 1}, "shares_of_the_lowest_empty_state_percent": {"Cu 3d": 66, "Br 4p": 14, "F 2p": 11, "the rest": 10}}, "ground_state": {"method": "r²SCAN+U", "program": "our DFT code", "energy_above_hull_meV_per_atom": 58, "magnetic_order": "antiferromagnetic"}, "notes_on_the_results": {"notes": ["The highest energy at which Cs 5p holds most of the states is −5.51 eV, and the next band begins 0.65 eV above that.", "The remaining notes are on the crystal's structure and ground state.", "The electrons with a U may settle in several states, and this is the lowest that a search found in this cell."]}, "run_times": {"this_property": ["Our DFT code, r²SCAN+U single point with density of states (10 atoms, 196 k-points, 1,575-point k-mesh for the density of states, spin-polarised): 66 s on 16 vCPUs (Intel Xeon)."]}}